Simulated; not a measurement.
{"formula": "ThTc2", "space_group": "P6_3/mmc", "property": "electric field gradients and quadrupole couplings", "method": {"name": "r²SCAN", "program": "dft", "known_error": "In our tests on 74 crystals, 83 quadrupole couplings of various elements lay typically 10% from the measured ones, and within 25% four times in five, though small ones can be far off."}, "notes": ["The gradients are for atoms at rest. Vzz is the tensor's principal value of largest size. A coupling is the size of eQVzz/h, for the isotope's tabulated quadrupole moment Q (Stone, IAEA, INDC(NDS)-0833, 2021). A site's number counts its element's sites in the structure's order.", "Spin–orbit coupling is left out, which can move the gradients at and beside Th. In our tests it moved some heavy elements' by next to nothing, and Bi's in Bi₂Se₃ by over half.", "We haven't compared a gradient at Th with measurement, so the known error doesn't cover it."], "caution": "Some of these results are doubtful; see the notes after them.", "structure": {"cell": {"a": 5.229, "c": 9.789}, "sites": [["Th", "4f", "1/3", "2/3", 0.0648], ["Tc", "2a", 0, 0, 0], ["Tc", "6h", 0.8306, 0.6612, 0.25]], "relaxed_in": "r²SCAN", "starting_structure": "a calculated one from the Materials Project"}, "values": {"sites": {"Th": {"Vzz_1e21_V_per_m2": -28.2, "asymmetry": 0.0, "isotope": "229Th", "quadrupole_coupling_size_MHz": 2118, "highest_NQR_line_MHz": 636}, "Tc1": {"Vzz_1e21_V_per_m2": -9.65, "asymmetry": 0.0, "Vzz_axis": "along c", "isotope": "99Tc", "quadrupole_coupling_size_MHz": 30.1, "highest_NQR_line_MHz": 5.02}, "Tc2": {"Vzz_1e21_V_per_m2": -3.23, "asymmetry": 0.93, "Vzz_axis": "at right angles to c", "isotope": "99Tc", "quadrupole_coupling_size_MHz": 10.1, "highest_NQR_line_MHz": 1.55}}}, "ground_state": {"method": "r²SCAN", "program": "dft", "energy_above_hull_meV_per_atom": 0, "magnetic_order": "none"}, "notes_on_the_results": {"notes": ["At Tc2, a coarser mesh of k-points changes the gradient by 8%.", "By Löwdin's projections, Tc1's d orbitals hold 6.19 electrons, and dxy + dx²−y² − (dxz + dyz)/2 − dz² is +0.24, with z along the axis of Vzz; Tc2's d orbitals hold 6.09 electrons, and dxy + dx²−y² − (dxz + dyz)/2 − dz² is +0.15, with z along the axis of Vzz. These counts move charge from anions to cations, so they compare only between sites with like neighbours, and to about 0.03 electron. A positive imbalance makes Vzz more positive, but uneven p orbitals, which aren't counted, often outweigh it.", "At Th, a coarser mesh of k-points may change the gradient by up to a quarter, or by 0.04 × 10²¹ V/m² where it is small.", "Where the asymmetry is near 1, Vzz's sign and axis say little.", "The remaining notes are on the crystal's structure and ground state.", "Learned potentials relaxed some other structures of this formula and put them higher, and DFT didn't calculate them, so one may still be lower."]}, "run_times": {"this_property": ["r²SCAN single point with electric field gradients (12 atoms, 1,008 k-points): 11 s on 16 vCPUs (AMD EPYC).", "r²SCAN single point with electric field gradients (12 atoms, 500 k-points): 22 s on 4 vCPUs (AMD EPYC).", "r²SCAN single point (12 atoms, 500 k-points): 31 s on 4 vCPUs (AMD EPYC).", "Together these used 6.5 vCPU-minutes."]}}